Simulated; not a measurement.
{"formula": "Sr3Fe2O6", "space_group": "I4/mmm", "property": "magnetic ground state among collinear orders", "method": {"name": "r²SCAN+U (U = 2.5 eV on Fe)", "program": "dft", "known_error": "On oxides and halides with a U in our tests, it told rightly whether a magnet has a net moment or is an antiferromagnet in 158 of 184, missed measured ordered moments by 0.3 μB on average, and gave an order to 10 of 11 that really have none."}, "notes": ["The moments are spins alone, and a site's is that within a sphere whose radius is about 0.4 of its atom's shortest bond.", "A label such as O1 counts that element's sites, in the structure's order.", "In our tests on oxides, the gap in r²SCAN with a U missed measured ones by 0.5 eV on average, and was about as often too wide as too narrow."], "caution": "Some of these results are doubtful; see the notes after them.", "values": {"magnetic_order": "antiferromagnetic", "kind_of_order_is_decided_in_this_method": true, "net_moment_μB_per_formula_unit": 0.0, "site_moments_μB": {"Fe": [3.73, -3.73], "O1": [0.19, -0.19]}, "list_of_orders": [{"order": "the ground state's order (spins opposed in all of the Fe–Fe pairs at 3.92 Å, all at 4.09 Å and half at 6.51 Å)", "energy_meV_per_magnetic_atom": -197}, {"order": "spins opposed in all of the Fe–Fe pairs at 3.92 Å, none at 4.09 Å and half at 6.51 Å", "energy_meV_per_magnetic_atom": -194}, {"order": "spins opposed in half of the Fe–Fe pairs at 3.92 Å, all at 4.09 Å and half at 6.51 Å", "energy_meV_per_magnetic_atom": -114}, {"order": "spins opposed in half of the Fe–Fe pairs at 3.92 Å, none at 4.09 Å and half at 6.51 Å", "energy_meV_per_magnetic_atom": -110}, {"order": "parallel spins", "energy_meV_per_magnetic_atom": 0}]}, "structure": {"cell": {"a": 3.899, "c": 20.02}, "sites": [["Sr", "2a", 0, 0, 0], ["Sr", "4e", 0, 0, 0.1805], ["Fe", "4e", 0, 0, 0.3977], ["O", "4e", 0, 0, 0.3033], ["O", "8g", 0, 0.5, 0.0843]], "relaxed_in": "r²SCAN+U (U = 2.5 eV on Fe)", "starting_structure": "a calculated one from the Materials Project"}, "measured": ["The measured magnetic order is antiferromagnetic, by neutron diffraction, on a single crystal (Peets et al., arXiv:1302.1815, 2013).", "A real order can be non-collinear, or repeat over a longer distance than any of the few arrangements that are calculated."], "ground_state": {"method": "r²SCAN+U", "program": "dft", "energy_above_hull_meV_per_atom": 0}, "notes_on_the_results": {"notes": ["By their coarse meshes of k-points, the list's energies can be several meV off.", "Learned potentials relaxed some other structures of this formula and put them higher, and DFT didn't calculate them, so one may still be lower.", "Spins are opposed in all of the Fe–Fe pairs at 3.90 Å and in all at 4.10 Å. The pairs that O bridges at over 140° are Fe–O–Fe at 3.90 Å (159°), all opposed.", "This is the lowest state found from nine collinear starts. The list's distances and energies, per Fe, are from rougher runs with fewer k-points, on the structure relaxed from parallel spins. With the two compared states relaxed and with the full k-points, this state lies 203 meV per Fe below parallel spins. The list leaves out further states, from −7.7 up."]}}